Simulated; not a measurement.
{"formula": "CaO", "space_group": "Fm-3m", "property": "the elastic constants, and the bulk, shear and Young's moduli, in HSE06", "method": {"name": "small strains in HSE06, starting from the crystal as relaxed in HSE06", "program": "dft", "run_in": "HSE06", "as_run": ["The DFT code strained the relaxed crystal in HSE06. Its stresses are corrected for a coarse k-mesh by runs of r²SCAN."], "in_general": "The crystal is relaxed in HSE06, with D3 dispersion if its ground state is in HSE06+D3 or has layers, chains or molecules, and strained slightly along each independent direction, in its magnetic order. Each cell's atoms are relaxed on a coarse k-mesh, and r²SCAN's change of stress on a fine one corrects for that, except in magnetic, correlated or nearly gapless insulators. The moduli are Hill's means at 0 K. The DFT code relaxes the crystal and each strained cell's atoms, and gives the stresses. Our own scripts combine them and fit the constants."}, "notes": ["The DFT code strained the relaxed crystal in HSE06. Its stresses are corrected for a coarse k-mesh by runs of r²SCAN."], "values": {"bulk_modulus_in_HSE06_in_GPa": 114, "shear_modulus_in_HSE06_in_GPa": 80, "Young's_modulus_in_HSE06_in_GPa": 195}, "structure": {"cell": {"a": 4.799}, "sites": [["Ca", "4a", 0, 0, 0], ["O", "4b", 0.5, 0.5, 0.5]], "relaxed_in": "HSE06", "starting_structure": "a measured one from the Crystallography Open Database"}, "notes_on_the_results": {"notes": ["Elastic constants in GPa (atoms relaxed under strains of about 1%): C₁₁ = 220, C₁₂ = 61.4, C₄₄ = 81.0.", "A polycrystal, by Hill's mean: bulk modulus 114 GPa, shear modulus 80.4 GPa, Young's modulus 195 GPa, Poisson's ratio 0.22.", "Held at the hybrid's lattice and not its own, and with its atoms relaxed, r²SCAN gives a bulk modulus of 116 GPa and a shear modulus of 81.6 GPa."]}, "run_times": {"this_calculation": ["r²SCAN relaxation in a fixed cell for the elastic constants, 3 runs (2 atoms, 9×9×9 k-mesh, 1 step): 2 to 6 s each on 4 vCPUs (Intel Xeon), summing to 11 s.", "HSE06 relaxation in a fixed cell for the elastic constants, 2 runs (2 atoms, 5×5×5 k-mesh, 1 step): 2 s each on 16 vCPUs (Intel Xeon).", "r²SCAN single point for the elastic constants, 4 runs (2 atoms): from 1 s to 2 s (both of those: 5×5×5 k-mesh) on 4 vCPUs (Intel Xeon), summing to 5 s.", "Together these used 2.1 vCPU-minutes."]}}